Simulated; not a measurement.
{"formula": "C7H12Cl2O", "space_group": "P-1", "property": "effective masses", "method": {"name": "r²SCAN+rVV10 without spin–orbit coupling or phonons, as the bare bands' conductivity masses, averaged over each edge's carriers at 300 K", "program": "The DFT code and BoltzTraP2 26.3.1"}, "notes": ["A carrier's mass is the harmonic mean over directions.", "The distance to the next band is the least at one k-point, among the states within 0.1 eV of the edge.", "A density-of-states mass gives the effective density of states at 300 K, and can lie under the conductivity mass where a band isn't parabolic.", "Values are capped at 50 mₑ. A heavier mass is only rough, and the interpolation's noise can make it far too light.", "Coordinates of k are in the reciprocal axes of the conventional cell.", "The remaining notes are on the crystal's structure and ground state.", "In a crystal of molecules, the gap in r²SCAN+rVV10 was typically 35 to 45% narrower than by G₀W₀ in our tests."], "caution": "Some of these results are doubtful; see the notes after them.", "structure": {"cell": {"a": 6.151, "b": 7.404, "c": 10.18, "alpha": 102.04, "beta": 104.83, "gamma": 98.63}, "sites": [["C", "2i", 0.0411, 0.1335, 0.3225], ["C", "2i", 0.099, 0.9279, 0.8336], ["C", "2i", 0.0938, 0.7749, 0.5861], ["C", "2i", 0.3352, 0.0442, 0.8587], ["C", "2i", 0.2865, 0.5177, 0.1565], ["C", "2i", 0.3223, 0.9068, 0.6076], ["C", "2i", 0.4676, 0.9674, 0.7627], ["H", "2i", 0.0108, 1.0075, 0.8981], ["H", "2i", -0.0075, 0.7369, 0.4752], ["H", "2i", 0.0868, 0.0084, 0.3547], ["H", "2i", 0.1271, 0.8017, 0.8708], ["H", "2i", 0.1251, 0.643, 0.6123], ["H", "2i", 0.2028, 0.2304, 0.3363], ["H", "2i", 0.2409, 0.3676, 0.1045], ["H", "2i", 0.2904, 0.0336, 0.5733], ["H", "2i", 0.3506, 0.6024, 0.0936], ["H", "2i", 0.4202, 0.8391, 0.5435], ["H", "2i", 0.374, 0.9294, 0.2189], ["H", "2i", 0.5154, 0.8424, 0.7945], ["O", "2i", 0.4156, 0.1896, 0.9533], ["Cl", "2i", 0.0376, 0.591, 0.1882], ["Cl", "2i", 0.4887, 0.4447, 0.6839]], "relaxed_in": "r²SCAN+rVV10", "starting_structure": "a measured one from the Crystallography Open Database"}, "values": {"electron_mass_mₑ": 6.2, "electron_masses_by_direction_mₑ": {"at 12° from a": 3.9, "at 3° from b": 5.8, "at 8° from the normal to the ab plane": 18}, "electron_density_of_states_mass_mₑ": 5.2, "effective_density_of_conduction_states_at_300_K_per_cm3": 3e+20, "conduction_bottom_at": "zone-boundary point k = (0, 0.5, 0)", "distance_to_the_next_conduction_band_eV": 0.05, "hole_mass_mₑ": 41, "hole_masses_by_direction_mₑ": {"at 25° from [1−1−1]": 23, "at 17° from [110]": "over 50", "at 10° from [101]": "over 50"}, "hole_density_of_states_mass_mₑ": 20, "effective_density_of_valence_states_at_300_K_per_cm3": 2.3e+21, "valence_top_at": "near k = (0.15, 0.03, −0.04)", "distance_to_the_next_valence_band_eV": 0.01}, "ground_state": {"method": "r²SCAN+rVV10", "program": "dft", "energy_above_hull_meV_per_atom": 129, "magnetic_order": "none"}, "notes_on_the_results": {"notes": ["Holes, whose edge lies at a point near k = (0.15, 0.03, −0.04): 22.7 mₑ at 25° from [1−1−1], 65 at 17° from [110] and 75 at 10° from [101], with a harmonic mean of 41.2. Their density-of-states mass, with all bands and valleys, is 20.3 mₑ. At the edge's own wavevector, the next band lies 0.12 eV lower. Among the states within 0.1 eV of the edge, that vertical distance falls to about 0.01 eV.", "HSE06 puts the valence top at zone-boundary point k = (−0.5, 0.5, 0.5), so the holes' masses may differ from these.", "The remaining notes are on the crystal's structure and ground state.", "Its volume ends 8% smaller than in the measured structure from which it began. The calculation leaves out thermal and zero-point expansion."], "on_the_method": {"known_error": "We have no test on crystals of molecules or on bands as narrow as its electrons' and holes', whose masses depend strongly on the functional, and whose real carriers often hop as small polarons."}}, "run_times": {"this_property": ["r²SCAN+rVV10 single point with band energies, 5 runs (44 atoms, 24 k-points): from 6 s (bands at 1 k-point) to 50 s (bands at 299 k-points) on 16 vCPUs, summing to 1.9 min.", "BoltzTraP2, band interpolation and Boltzmann transport (44 atoms, 4 bands, 330 irreducible k-points): 3 s on 4 vCPUs (Intel Xeon).", "Together these used 30 vCPU-minutes."]}}